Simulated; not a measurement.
{"formula": "Li2Sr3", "space_group": "P4_2/mnm", "property": "orbital make-up of the electronic states", "method": {"name": "r²SCAN, with Löwdin's projections of the states", "program": "our DFT code", "known_error": "In our tests on 61 crystals, our DFT code and VASP agreed within 0.05 eV on a centre and 1 point on a share nine times in ten, but another choice of orbitals often changes a share by 10 to 60% of itself, and typically moves a centre by 0.1 eV, or by 0.3 for an early metal's d and 0.7 for a metal's p."}, "notes": ["Our DFT code projects the states on free atoms' orbitals, made orthogonal by Löwdin's method, and our own script averages over energy, so counts and shares are approximate.", "Densities of states are of both spins, and are converged to about 5%, except beside narrow peaks and in dips. Those at the Fermi level are averaged over about 0.1 eV, so beside a steep edge they take in its tail.", "The rest of the states lies in shells that aren't named, such as most elements' outer s, or in no orbital, as between the atoms. Most metals' empty p shells aren't projected on, so their neighbours' counts and shares take in part of that weight.", "The empty d shell of Sr is projected on for the shares, and not for the counts.", "The d shell of Sr is wide enough to take in part of the neighbours' states, so its weight at the Fermi level can be too high."], "values": {"states_at_the_fermi_level_per_eV_per_atom": 0.75, "mean_states_per_eV_per_atom_in_ranges_from_the_fermi_level": {"−1.5 to 0 eV": 0.66, "−0.3 to 0 eV": 0.74, "0 to 0.3 eV": 1.03, "0 to 1.5 eV": 1.28}, "shares_at_the_fermi_level_percent": {"Sr 4d": 65, "the rest": 35}, "states_at_the_fermi_level_per_eV_per_atom_of_its_element": {"Sr 4d": 0.82}}, "structure": {"cell": {"a": 9.83, "c": 8.804}, "sites": [["Li", "8j", 0.1137, 0.1137, 0.1818], ["Sr", "4d", 0, 0.5, 0.25], ["Sr", "4f", 0.3506, 0.3506, 0], ["Sr", "4g", 0.2105, 0.7895, 0]], "relaxed_in": "r²SCAN", "starting_structure": "a measured one from the Crystallography Open Database"}, "ground_state": {"method": "r²SCAN", "program": "our DFT code", "energy_above_hull_meV_per_atom": 0, "magnetic_order": "none"}, "notes_on_the_results": {"notes": ["This analysis names no shell of its elements.", "Within 1.5 eV of the Fermi level the density of states, per eV and atom and averaged over about 0.1 eV, is highest (1.46) at +1.10 eV. Within 1.5 eV of the Fermi level it is lowest (0.42) at the lower end of that range."]}, "run_times": {"this_property": ["Our DFT code, r²SCAN single point with density of states (20 atoms, 4×4×4 k-mesh, 392-point k-mesh for the density of states): 50 s on 16 vCPUs (AMD EPYC)."]}}